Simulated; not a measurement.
{"formula": "RbLiMoO4", "space_group": "Cc", "property": "point defect", "of": {"defect": "Li vacancy"}, "method": {"name": "r²SCAN supercell at one k-point, searched from several starting structures in PBEsol, corrected for its size, and set against HSE06's band edges", "program": "VASP 6.6.1, with our DFT code for the band edges and the permittivity, and pydefect 0.10.1 for the correction", "known_error": "This sort of defect wasn't checked systematically, but donors' levels deeper than 0.1 eV were 0.4 eV from measured ones on average, and anion vacancies' 0.6 eV, and localised holes were up to 0.8 eV too deep; formation energies were 0.5 eV off for Schottky and Frenkel pairs, nearly all in halides, and a like calculation of neutral oxygen vacancies was 0.8 eV off."}, "notes": ["Charges from +3 to −1 were calculated, in a supercell of 56 atoms whose images lie 11.2 Å apart. There, at one mean-value k-point, away from Γ, VASP relaxed 13 defect structures with PBEsol, and then, with r²SCAN, the best at each charge that the defect held. A relaxation stops, often at its first step in the second functional, once it is predicted to gain under 4 meV more in the first or 8 meV in the second, and that gain is counted. One that runs out of steps may have up to 50 meV left. The size correction (after Kumagai and Oba) uses a static permittivity of 4.9 to 5.7 by axis.", "The remaining notes are on the crystal's structure and ground state.", "In a wide-gap oxide of Ti, V, Nb, Ta, Mo or W, the gap in r²SCAN is typically 0 to 15% below the measured edge of absorption, by our tests."], "caution": "Some of these results are doubtful; see the notes after them.", "values": {"host_band_gap_eV": 6.14, "stable_charges": [1, 0, -1], "transition_levels": [{"charges": "+1/0", "above_valence_band_eV": null, "below_conduction_band_eV": null}, {"charges": "0/-1", "above_valence_band_eV": 1.71, "below_conduction_band_eV": 4.43, "kind": "hole localised at the defect"}], "formation_energy_with_fermi_level_at_valence_band_top_eV": {"+1": 1.55, "0": 2.23, "-1": 3.94}, "formation_energy_with_fermi_level_in_mid_gap_eV": 0.87, "growth_for_these_energies": {"favours_the_defect": "most", "chemical_potentials_from_elements_at_0_K_eV": {"Li": -3.31}, "in_equilibrium_with": ["O₂ gas at 1000 K and 1 bar", "solid Rb₂Mo₂O₇ from the Materials Project"]}, "opposite_growth": {"chemical_potentials_from_elements_at_0_K_eV": {"Li": -1.67}, "in_equilibrium_with": ["solid Rb₂MoO₄ from the Materials Project", "solid Li₄MoO₅", "solid Li₅Mo₃O₈ from our own calculations"], "adds_to_formation_energy_eV": 1.65}, "unpaired_electrons": {"+1": 0, "0": 1, "-1": 0}, "capture_of_a_carrier": {"charge_before": 0, "captures": "electron", "zero_phonon_line_eV": 4.43, "relaxation_energy_eV": 1.01, "mean_phonon_energy_meV": 73, "huang_rhys_factor": null, "classical_barrier_to_nonradiative_capture_eV": 2.92, "emission_peak_if_radiative_eV": 3.43, "emission_width_at_300_K_eV": 0.68}}, "structure": {"cell": {"a": 9.717, "b": 5.668, "c": 10.034, "beta": 111.07}, "sites": [["Rb", "4a", 0, 0.2187, 0], ["Li", "4a", 0.1194, 0.2407, 0.3708], ["Mo", "4a", 0.2444, 0.2499, 0.7468], ["O", "4a", 0.1152, 0.0594, 0.7783], ["O", "4a", 0.2022, 0.4546, 0.2739], ["O", "4a", 0.236, 0.2118, 0.5693], ["O", "4a", 0.4243, 0.1851, 0.8661]], "relaxed_in": "r²SCAN", "starting_structure": "a calculated one from the Materials Project"}, "ground_state": {"method": "r²SCAN", "program": "our DFT code", "energy_above_hull_meV_per_atom": 0, "magnetic_order": "none"}, "notes_on_the_results": {"notes": ["Aligned by the mean electrostatic potential, HSE06's valence-band top lies 0.71 eV below r²SCAN's, and its conduction-band bottom 0.38 eV above r²SCAN's, whose gap is 5.04 eV with the supercell's settings. Unless it is said below, a deep level stays put while those edges move, so its depth changes by that edge's shift.", "The level (+1/0) isn't settled, since if the localised hole comes out too deep, it comes out too near the valence band. The crossing (+1/−1) doesn't depend on that, and lies 1.19 eV above the valence-band top. At the level (0/−1) the hole is localised on a single O (one with 1 Mo and 2 Rb neighbours). Its energy is taken from the orbital that it empties, in the distorted cell with that orbital filled, since r²SCAN would spread it out, and moves with the valence-band top from r²SCAN to HSE06.", "At a charge of −1, its 4 nearest O (at first 1.90 to 1.93 Å away) move about 0.25 Å outwards. At a charge of +1, one O atom nearby moves 1.3 Å, and then has 1 O at 1.48 Å, while 3 other O atoms move 1.0 to 1.2 Å. At a charge of 0 the defect has the localised hole. 66% of its orbital is on one O, with 26% in all on two more O nearby. The first O's bond to Mo, of 1.74 Å, lengthens by 0.11 Å, and its 2 bonds to Rb, of 2.81 to 2.90 Å, lengthen by between 0.13 and 0.18 Å.", "At a charge of 0 the defect can capture an electron from the conduction-band bottom, which frees 4.43 eV. The atoms then move, by 4.5 amu^½ Å in mass-weighted distance, and give 1.01 eV to phonons, so the emission peaks at 3.43 eV. Of that relaxation, 0.40 eV is the correction for the cell's size, mostly for the ions' polarisation beyond it. The motion and its forces are only those within the cell. By the forces that set off that motion, the phonons' mean energy is 73 meV, and so the Huang–Rhys factor is 14. That makes the band 0.64 eV wide at half its height in the cold, and 0.68 eV at 300 K. The two states' parabolas cross 2.9 eV up, which is the classical barrier to capture without light. Any error in HSE06's gap passes into these energies. Stiff modes rule the phonons' mean energy, and far softer ones the atoms' motion, so that Huang–Rhys factor can't be trusted. The electron is taken from its band's edge, though by this method it first traps itself in this crystal, by 1.07 eV, which would lower the zero-phonon line by as much. In our tests in GaN, this method's emission peaks were 0.15 to 0.9 eV too low.", "These further numbers aren't settled. A state at a charge of +2 isn't counted, since this method can't put a further, loosely held hole on the same footing as the trapped first one. If it is counted, then by r²SCAN's own states, at +2, +1, 0 and −1, without the trapped one, (+2/+1) lies 0.02 eV above the valence-band top.", "By this method a hole also traps itself in the perfect crystal, by 0.73 eV, so no more than the rest of its depth binds it to the defect.", "These numbers aren't settled, and are only for information. Counted from the valence-band top, the runs put the level (+1/0) at 0.68 eV.", "O₂ is taken as no richer than at 1000 K and 1 bar, and all else is at 0 K. With the Fermi level less than 2.20 eV below the conduction-band bottom its energy is below zero, so it would form until it had pushed the Fermi level back.", "The charge 0 may not be stable, since its hole moves with a band edge that may lie far beyond HSE06's. Only the nearest neighbours are listed, so longer bonds may be left out. In such a compound of Mo, HSE06's gap may be too wide as well as too narrow, and the levels' depths err with it. The edges' error also passes into the formation energies of charged states, and of those with a shallow or localised carrier."]}, "run_times": {"this_property": ["Our DFT code, r²SCAN single point (14 atoms, 32 k-points): 12 s on 4 vCPUs (Intel Xeon).", "Our DFT code, HSE06 single point with band energies (14 atoms, 24 k-points, bands at 2 k-points): 59 s on 16 vCPUs (Intel Xeon).", "Our DFT code, r²SCAN single point with band energies (14 atoms, 75 k-points, bands at 4 k-points): 20 s on 4 vCPUs (Intel Xeon).", "Our DFT code, r²SCAN DFPT Γ-point phonons, permittivity and Born charges with their ground state (14 atoms, 32 k-points, further k-points of its own for the field's response): 32 s on 16 vCPUs (AMD EPYC).", "pydefect, finite-size charge corrections, 21 runs: 1 to 4 s each on 4 vCPUs (AMD EPYC), summing to 54 s.", "Its runs, timed or not, include those on the perfect crystal, and any on an element, but not those behind its hull of competing phases."]}}